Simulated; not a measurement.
{"formula": "Ge(SO3)2", "space_group": "P2_1/c", "property": "point defect", "of": {"defect": "O vacancy", "site": ["O", "4e", 0.2771, 0.1717, 0.9733]}, "method": {"name": "r²SCAN supercell at one k-point, searched from several starting structures in PBEsol, corrected for its size, and set against HSE06's band edges", "program": "VASP 6.6.1, with our DFT code for the band edges and the permittivity, and pydefect 0.10.1 for the correction", "known_error": "Seven anion vacancies' levels were 0.6 eV from measured ones on average; formation energies were 0.5 eV off for Schottky and Frenkel pairs, nearly all in halides, and a like calculation of neutral oxygen vacancies was 0.8 eV off."}, "notes": ["The remaining notes are on the crystal's structure and ground state.", "The gap in r²SCAN is typically 20 to 30% too narrow, by our tests."], "caution": "Some of these results are doubtful; see the notes after them.", "structure": {"cell": {"a": 4.907, "b": 6.643, "c": 8.67, "beta": 123.88}, "sites": [["Ge", "2a", 0, 0, 0], ["S", "4e", 0.32, 0.1866, 0.8086], ["O", "4e", 0.206, 0.0934, 0.2457], ["O", "4e", 0.2771, 0.1717, 0.9733], ["O", "4e", 0.3035, 0.7152, 0.5857]], "relaxed_in": "r²SCAN", "starting_structure": "a guess, made by putting other elements into another crystal's structure, and relaxing or resizing it with learned potentials"}, "values": {"host_band_gap_eV": 5.07, "stable_charges": [2, 1, 0, -1, -2], "transition_levels": [{"charges": "+2/+1", "above_valence_band_eV": 1.15, "below_conduction_band_eV": 3.92}, {"charges": "+1/0", "above_valence_band_eV": 2.25, "below_conduction_band_eV": 2.82}, {"charges": "0/-1", "above_valence_band_eV": 4.01, "below_conduction_band_eV": 1.06}, {"charges": "-1/-2", "above_valence_band_eV": 4.3, "below_conduction_band_eV": 0.77}], "formation_energy_with_fermi_level_at_valence_band_top_eV": {"+2": -1.54, "+1": -0.4, "0": 1.85, "-1": 5.86, "-2": 10.16}, "formation_energy_with_fermi_level_in_mid_gap_eV": 1.85, "growth_for_these_energies": {"favours_the_defect": "most", "chemical_potentials_from_elements_at_0_K_eV": {"O": -1.63}, "in_equilibrium_with": ["the phases into which the crystal would decompose, in its place", "elemental S", "solid GeO₂ from the Materials Project", "solid Ge(SO₄)₂ from our own calculations"]}, "unpaired_electrons": {"+2": 0, "+1": 1, "0": 0, "-1": 1, "-2": 0}, "capture_of_a_carrier": {"charge_before": 1, "captures": "electron", "zero_phonon_line_eV": 2.82, "relaxation_energy_eV": 1.35, "mean_phonon_energy_meV": 69, "huang_rhys_factor": null, "classical_barrier_to_nonradiative_capture_eV": 0.4, "emission_peak_if_radiative_eV": 1.47, "emission_width_at_300_K_eV": 0.77}}, "ground_state": {"method": "r²SCAN", "program": "our DFT code", "energy_above_hull_meV_per_atom": 32, "magnetic_order": "none"}, "notes_on_the_results": {"notes": ["Charges from +2 to −2 were calculated, in a supercell of 72 atoms whose images lie 9.8 Å apart. There, at one mean-value k-point, away from Γ, VASP relaxed 15 defect structures with PBEsol, and then, with r²SCAN, the best at each charge that the defect held. A relaxation stops, often at its first step in the second functional, once it is predicted to gain under 4 meV more in the first or 8 meV in the second, and that gain is counted. One that runs out of steps may have up to 50 meV left. The size correction (after Kumagai and Oba) uses a static permittivity of 6.0 to 8.7 by axis. Of three sites it is on the one that is lowest at a charge of +2, by 0.07 and 0.21 eV in PBEsol. Its other charges were started only there, and on another site its levels may differ.", "Aligned by the mean electrostatic potential, HSE06's valence-band top lies 0.72 eV below r²SCAN's, and its conduction-band bottom 0.35 eV above r²SCAN's, whose gap is 4.00 eV with the supercell's settings. Unless it is said below, a deep level stays put while those edges move, so its depth changes by that edge's shift.", "At a charge of +2, its nearest S (at first 1.56 Å away) moves about 0.7 Å outwards, and its nearest Ge (at first 1.89 Å away) moves about 0.25 Å outwards. At a charge of +1, with one unpaired electron and 77% of the atoms' spin on one S and one O, its nearest S (at first 1.56 Å away) moves about 0.05 Å inwards, and its nearest Ge (at first 1.89 Å away) moves about 0.25 Å outwards. At a charge of 0, its nearest S (at first 1.56 Å away) moves about 0.15 Å inwards, and its nearest Ge (at first 1.89 Å away) moves about 0.2 Å inwards. At a charge of −1, with one unpaired electron and 57% of the atoms' spin on one S and one Ge, its nearest S (at first 1.56 Å away) moves about 0.1 Å outwards, and its nearest Ge (at first 1.89 Å away) moves about 0.25 Å inwards. At a charge of −2, its nearest S (at first 1.56 Å away) moves about 0.15 Å outwards, and its nearest Ge (at first 1.89 Å away) moves about 0.25 Å inwards.", "These energies put the crystal 32 meV per atom above its competing phases of other formulas, so it is taken as level with them, which narrows the chemical potentials' range or fixes them.", "At a charge of +1 the defect can capture an electron from the conduction-band bottom, which frees 2.82 eV. The atoms then move, by 6.0 amu^½ Å in mass-weighted distance, and give 1.35 eV to phonons, so the emission peaks at 1.47 eV. Of that relaxation, 0.35 eV is the correction for the cell's size, mostly for the ions' polarisation beyond it. The motion and its forces are only those within the cell. By the forces that set off that motion, the phonons' mean energy is 69 meV, and so the Huang–Rhys factor is 20. That makes the band 0.72 eV wide at half its height in the cold, and 0.77 eV at 300 K. The two states' parabolas cross 0.40 eV up, which is the classical barrier to capture without light. Any error in HSE06's gap passes into these energies. Stiff modes rule the phonons' mean energy, and far softer ones the atoms' motion, so that Huang–Rhys factor can't be trusted. The electron is taken from its band's edge, though by this method it first traps itself in this crystal, by 0.48 eV, which would lower the zero-phonon line by as much. In our tests in GaN, this method's emission peaks were 0.15 to 0.9 eV too low.", "O₂ is taken as no richer than at 1000 K and 1 bar, and all else is at 0 K. With the Fermi level less than 0.77 eV above the valence-band top its energy is below zero, so it would form until it had pushed the Fermi level back.", "By this method, the last hole at a charge of +2 is bound hardly more deeply, if at all, than one that traps itself in the perfect crystal, which gains 1.32 eV with its self-interaction avoided. So it may belong or pass to the host, and that charge may not be stable. HSE06 often makes so wide a gap too narrow, by a few tenths of an eV or, in the widest, by over 2 eV, so levels may lie further from one edge or both than is given, and one just inside the true gap may be missed. The edges' error also passes into the formation energies of charged states, and of those with a shallow or localised carrier."]}, "run_times": {"this_property": ["Our DFT code, r²SCAN single point (18 atoms, 48 k-points): 13 s on 4 vCPUs (Intel Xeon).", "Our DFT code, HSE06 single point with band energies (18 atoms, 24 k-points, bands at 1 k-point): 39 s on 16 vCPUs (AMD EPYC).", "Our DFT code, r²SCAN single point with band energies (18 atoms, 72 k-points, bands at 4 k-points): 13 s on 4 vCPUs (AMD EPYC).", "Our DFT code, r²SCAN DFPT Γ-point phonons, permittivity and Born charges with their ground state (18 atoms, 48 k-points, further k-points of its own for the field's response): 35 s on 16 vCPUs (AMD EPYC).", "pydefect, finite-size charge corrections, 17 runs: 2 to 3 s each on 4 vCPUs, summing to 45 s.", "Its runs, timed or not, include those on the perfect crystal, and any on an element, but not those behind its hull of competing phases."]}}